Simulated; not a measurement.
{"formula": "SrZn2O3", "space_group": "Immm", "property": "refractive index and optical absorption", "method": {"name": "r²SCAN by independent particles, moved to HSE06's gap, without excitons, local fields, phonons or spin–orbit coupling", "program": "dft", "known_error": "In our tests on 54 crystals with direct gaps over 1.2 eV, it missed the refractive index measured below the gap by 3% on average, while Abbe numbers were about a quarter too high, and absorption near the edge was often only half the measured."}, "notes": ["The onsets share the error of HSE06's gap. In our tests on 31 oxides and halides of Zn, Cd, Ga, In, Ge, Sn or Sb, HSE06's gap was nearly always narrower than the measured one, by 0.55 eV on average.", "The remaining notes are on the crystal's structure and ground state.", "The gap of an oxide of Zn, Cd, In or tetravalent Sn in r²SCAN is often half the real one."], "structure": {"cell": {"a": 3.322, "b": 4.261, "c": 10.433}, "sites": [["Sr", "2a", 0, 0, 0], ["Zn", "4i", 0, 0, 0.3119], ["O", "2c", 0.5, 0.5, 0], ["O", "4j", 0.5, 0, 0.1986]], "relaxed_in": "r²SCAN", "starting_structure": "a calculated one from the Open Quantum Materials Database"}, "values": {"refractive_index_at_long_wavelengths": 1.95, "electronic_permittivity": 3.79, "refractive_index_at_589_nm": 1.99, "refractive_index_at_589_nm_by_polarisation": {"along a": 1.97, "along b": 1.99, "along c": 2.01}, "birefringence_at_long_wavelengths": 0.035, "birefringence_at_589_nm": 0.037, "abbe_number": 29, "onset_of_direct_absorption_at_1_per_μm_eV": 3.71, "onset_above_band_gap_eV": 0.73, "onset_of_direct_absorption_at_10_per_μm_eV": 4.68, "direct_absorption_at_589_nm_per_μm": 0, "efficiency_of_an_ideal_solar_cell_0.5_μm_thick_by_direct_absorption_percent": 0.4}, "ground_state": {"method": "r²SCAN", "program": "dft", "energy_above_hull_meV_per_atom": 33, "magnetic_order": "none"}, "notes_on_the_results": {"notes": ["Every transition is moved up by 1.12 eV, which makes the least direct gap 3.65 eV, as in HSE06. The band gap in HSE06 is 2.99 eV, and without phonons nothing is absorbed between the two.", "The transition across r²SCAN's least direct gap, at Γ, is allowed: its Kane energy 2|p|²/m is 1.80 eV, as a mean over polarisations (5.4 along a, 0.00 along b and 0.00 along c).", "Some polarisation reaches 1 per μm at 3.66 eV, and at 4.09 eV all of them do, a spread of 0.43 eV. By axis, it is first reached at 3.66 eV along a, 4.09 eV along b and 3.82 eV along c.", "Up to 11 eV, the mean ε₂, smoothed, has a peak of 3.7 at 8.9 eV.", "Sunlight (AM1.5G) offers 1.9 mA/cm² above the band gap of 2.99 eV, of which a film 500 nm thick on a mirror, with no reflection at its front, absorbs 0.2 by direct transitions. With only the radiative loss of a perfect absorber with that gap, a film's efficiency would be 0.4%. With so indirect a gap a real film also absorbs with a phonon's help, as silicon does, and could be far more efficient.", "The remaining notes are on the crystal's structure and ground state.", "The crystal's relaxation began in space group Pmmn with 12 atoms in the primitive cell, and ended within 0.03 Å of the higher symmetry of space group Immm."]}, "run_times": {"this_property": ["HSE06 single point with band energies (6 atoms, 144 k-points, bands at 2 k-points): 8 s on 16 vCPUs (AMD EPYC).", "r²SCAN single point with independent-particle optics, 2 runs (6 atoms, 240 k-points): 6 s (1 k-point for the optics, 15 empty bands) and 48 s (23 empty bands) on 4 vCPUs (AMD EPYC).", "Together these used 5.7 vCPU-minutes."]}}